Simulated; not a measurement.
{"formula": "La2Pd2Zn", "space_group": "P4/mbm", "property": "optical response and colour of a metal", "method": {"name": "r²SCAN", "program": "dft", "known_error": "In our tests on 21 metals, its reflectance near 633 nm missed the measured one by 4 percentage points in the median, but by 19 to 28 in copper, TiN and AuAl₂, and in an earlier test by 38 in VN."}, "notes": ["The spectrum is that of independent particles, without local fields or spin–orbit coupling. The free electrons' damping isn't calculated, but taken as 0.1 eV. The transitions between bands are smeared by 0.1 eV, and their lifetimes, which would smooth peaks and dips, are left out.", "A reflectance is a flat surface's at normal incidence, and the colour is that of its mirror reflection in daylight. They and ε are means over polarisations. The film is free-standing and has that mean ε, and the sunlight is AM1.5G. The sphere is far smaller than the wavelength, and a value for a range is a mean over photon energy.", "r²SCAN misplaces the f levels of La, so the transitions from or to them are unreliable.", "The lowest plasmon is taken as the first energy at which ε₁ rises through zero with an ε₂ under 2, or under 5 if that zero is sharp. The strongest peak of energy loss can lie far higher. Over 8 eV ε₁ often grazes zero, so the plasmon can be many eV wide, and another zero could have counted. Its energy hasn't been tested against measurement."], "values": {"unscreened_plasma_energy_of_free_electrons_eV": 3.62, "least_unscreened_plasma_energy_over_polarisations_eV": 3.49, "polarisation_of_plasmon_and_onset": "along c", "lowest_plasmon_eV": 11.07, "interband_onset_eV": null, "reflectance_percent": {"450 nm": 44, "550 nm": 53, "633 nm": 60, "650 nm": 61}, "permittivity_at_633_nm": {"ε1": -6.8, "ε2": 14}, "interband_ε2": {"0.5 eV": 70, "0.75 eV": 50, "1 eV": 46, "1.25 eV": 28, "1.5 eV": 20, "2 eV": 13, "3 eV": 10, "5 eV": 7.0}, "plasmonic_quality_−ε1/ε2_at_633_nm": 0.48, "colour_CIELAB": {"L*": 78, "a*": 2, "b*": 9, "C*": 9}, "sunlight_absorbed_by_an_opaque_piece_percent": 40, "daylight_through_a_10_nm_film_percent": 34, "width_of_hyperbolic_range_eV": 0.0, "absorption_of_a_small_sphere_in_water_um2_per_um3": {"400 to 700 nm": 22, "700 to 1350 nm": 5.5}, "mean_interband_ε2_from_800_to_2500_nm": 42}, "structure": {"cell": {"a": 7.692, "c": 4.01}, "sites": [["La", "4g", 0.1784, 0.6784, 0], ["Pd", "4h", 0.3711, 0.8711, 0.5], ["Zn", "2b", 0, 0, 0.5]], "relaxed_in": "r²SCAN", "starting_structure": "a calculated one from the Open Quantum Materials Database"}, "ground_state": {"method": "r²SCAN", "program": "dft", "energy_above_hull_meV_per_atom": 42, "magnetic_order": "none"}, "notes_on_the_results": {"notes": ["The free electrons' plasma energy is 3.62 eV (3.5 across c and 3.9 along c). The plasmon is given for light polarised along c, where the crystal conducts best. That polarisation's ε₁ first rises through zero at 2.05 eV, but with an ε₂ of 14 that is too damped to count as a plasmon. The lowest zero that is sharp, or has little loss, is the plasmon at 11.07 eV.", "For light polarised along c, the ε₂ of the transitions between bands is already over 1 at 0.3 eV, the lowest energy that is looked at, so no onset is given. A clear window, in which it stays under 1 just above the plasmon, is looked for only where the plasmon lies under 5 eV.", "At 633 nm, by axis, ε is −9.8 + 13i across c and −0.88 + 15i along c. Depending on the polarisation, it reflects 65% across c and 50% along c, a contrast of 15 points.", "The absorption of a small sphere of it in water has no strong, clear peak between 0.5 and 5 eV, but rises to 69 μm² per μm³ by 5 eV. The sphere's plasmon needs ε₁ near −3.5 and a small ε₂.", "From 2.73 eV to 3.86 eV, ε₁ is negative for one polarisation and positive for another, and that is the widest of several such stretches. But to count as hyperbolic it has to be larger in size than ε₂ in both, and no such range is 0.05 eV wide. Within that stretch it comes nearest at 3.24 eV, where ε is −0.84 + 9.4i across c and 2.2 + 10i along c."]}, "run_times": {"this_property": ["r²SCAN single point with independent-particle optics (10 atoms, 252 k-points, 63-point k-mesh for the optics, 207 bands, k·p interpolation between the k-points): 2.2 min on 4 vCPUs (AMD EPYC)."]}}